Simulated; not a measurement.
{"formula": "SrV4O10", "space_group": "Cm", "property": "a calculation that gave no result", "of": {"calculation": "a fit to the energies of spin orders", "settings": {"transition": "Curie"}}, "method": {"name": "a fit to the energies of spin orders, for the crystal as relaxed in r²SCAN+U (U = 1 eV on V)", "program": "The DFT code for the ground state"}, "notes": ["Those differ slightly, which adds to the error of any difference between the runs, and can by itself fail a check.", "The remaining notes are on the crystal's structure and ground state.", "r²SCAN+U can choose the wrong magnetic order, or give one to a crystal that really has none.", "A U can give moments to a compound with one d electron that really has none, as it does the metal SrVO₃, and VO₂, whose ions really pair."], "caution": "The crystal's structure or ground state is in some doubt; see the notes after the results.", "structure": {"cell": {"a": 11.649, "b": 3.704, "c": 8.92, "beta": 91.67}, "sites": [["Sr", "2a", 0, 0, 0], ["V", "2a", 0.1714, 0, 0.3622], ["V", "2a", 0.3431, 0, 0.6866], ["V", "2a", 0.469, 0, 0.3654], ["V", "2a", 0.6398, 0, 0.6846], ["O", "2a", 0.0046, 0, 0.393], ["O", "2a", 0.1725, 0, 0.6438], ["O", "2a", 0.174, 0, 0.182], ["O", "2a", 0.3207, 0, 0.4213], ["O", "2a", 0.3701, 0, 0.8678], ["O", "2a", 0.46, 0, 0.1795], ["O", "2a", 0.4824, 0, 0.6198], ["O", "2a", 0.6148, 0, 0.8653], ["O", "2a", 0.6404, 0, 0.4143], ["O", "2a", 0.8072, 0, 0.6662]], "relaxed_in": "r²SCAN+U (U = 1 eV on V)", "starting_structure": "a calculated one from the Materials Project"}, "ground_state": {"method": "r²SCAN+U", "program": "dft", "energy_above_hull_meV_per_atom": 19, "magnetic_order": "ferromagnetic", "kind_of_order_is_decided_in_this_method": false}, "notes_on_the_results": {"notes": ["The calculation in r²SCAN+U (U = 1 eV on V) gave no ordering temperature. The couplings were to be fitted to the energies of collinear orders. 14 runs were made, in cells of up to 30 atoms, of which 7 are left out, for moments that changed their sizes or directions. The k-meshes have 48 to 96 points. That leaves too few to fix the couplings, so there are no values. Spins that turn over or change size with their order don't follow a Heisenberg model.", "The remaining notes are on the crystal's structure and ground state.", "The crystal lies 19 meV per atom above another structure of this formula, one from the Materials Project in space group P-1.", "The magnetic order is undecided, since the lowest states are too close to rank with confidence."]}, "run_times": {"this_calculation": ["r²SCAN+U single point, 2 runs (15 atoms, 96 k-points, spin-polarised): 77 to 86 s each on 4 vCPUs (AMD EPYC).", "r²SCAN+U single point, 5 runs (30 atoms, 48 k-points, spin-polarised): 64 s to 1.9 min each on 16 vCPUs (AMD EPYC), summing to 6.8 min.", "r²SCAN+U single point, 2 runs (15 atoms, 96 k-points, spin-polarised): 31 to 35 s each on 4 vCPUs (AMD EPYC).", "r²SCAN+U single point, 5 runs (30 atoms, 48 k-points, spin-polarised): 26 to 36 s each on 16 vCPUs (AMD EPYC), summing to 2.6 min.", "Together these used 2.8 vCPU-hours."]}}